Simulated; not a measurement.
{"formula": "Ca2Pt2Sn", "space_group": "Immm", "property": "Mössbauer parameters", "of": {"nucleus": "119Sn"}, "method": {"name": "r²SCAN", "program": "dft", "known_error": "In our tests its isomer shifts missed 27 measured ones by 0.12 mm/s on average, and its splittings were typically a quarter off, and too large for tin(II)."}, "notes": ["The parameters are for atoms at rest. Velocities are for the γ ray of 23.87 keV. The splitting has the sign of eQVzz, for the excited level's tabulated quadrupole moment Q of −132 mb (Stone, IAEA, INDC(NDS)-0833, 2021).", "The isomer shift is against CaSnO₃ or SnO₂, from the density at the nucleus by a straight line that is fitted to the measured shifts of 27 sites. How well it ranks similar crystals hasn't been tested.", "Spin–orbit coupling is left out, which can move the gradients at and beside Pt and Sn. In our tests it moved some heavy elements' by next to nothing, and Bi's in Bi₂Se₃ by over half."], "caution": "The crystal's structure or ground state is in some doubt; see the notes after the results.", "structure": {"cell": {"a": 4.445, "b": 5.743, "c": 8.848}, "sites": [["Ca", "4i", 0, 0, 0.301], ["Pt", "4g", 0, 0.2665, 0], ["Sn", "2b", 0, 0.5, 0.5]], "relaxed_in": "r²SCAN", "starting_structure": "a calculated one from the Alexandria database"}, "values": {"sites": {"Sn": {"isomer_shift_mm_per_s": 1.66, "quadrupole_splitting_mm_per_s": 0.63, "Vzz_1e21_V_per_m2": -7.09, "asymmetry": 0.67, "Vzz_axis": "along a"}}}, "ground_state": {"method": "r²SCAN", "program": "dft", "energy_above_hull_meV_per_atom": 29, "magnetic_order": "none"}, "notes_on_the_results": {"notes": ["By Löwdin's projections, Sn's valence shell holds 1.42 s and 3.14 p electrons, of which the p orbital along the axis of Vzz holds 1.04 electrons, and the two across it 1.05 each on average. These counts move charge from anions to cations, so they compare only between sites with like neighbours, and to about 0.03 electron. In our tests an imbalance of under 0.2 electron followed the gradient poorly. In a few test crystals an s electron was worth about +3.6 mm/s of shift, and a p electron −0.4.", "The remaining notes are on the crystal's structure and ground state.", "The crystal lies 29 meV per atom above another structure of this formula, one built by analogy with a form of Ca₂Pt₂Ge, in space group C2/c."]}, "run_times": {"this_property": ["r²SCAN single point with electric field gradients (5 atoms, 3,456 k-points): 13 s on 16 vCPUs (Intel Xeon).", "r²SCAN single point with electric field gradients (5 atoms, 1,600 k-points): 34 s on 4 vCPUs (Intel Xeon).", "r²SCAN single point (5 atoms, 756 k-points): 31 s on 4 vCPUs (Intel Xeon).", "Together these used 7.8 vCPU-minutes."]}}